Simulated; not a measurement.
{"formula": "MoS1.487O0.513", "space_group": "R3m", "property": "random alloy", "of": {"alloy": "Mo(S1-xOx)2", "x": 0.256}, "method": {"name": "r²SCAN+rVV10 on a special quasirandom cell of 117 atoms, at 0 K and without the entropy of mixing; the gap is HSE06's without spin–orbit coupling, self-consistent on one k-point, plus what a dense mesh adds in the end members, and with degenerate band edges averaged", "program": "The DFT code, and icet 4.0 for the arrangement", "known_error": "In our tests on 150 semiconductors to which it gave 1 to 4 eV, HSE06 missed the measured gap by 0.3 eV on average, and was up to about 1 eV too narrow in ionic ones; in 15 alloys, mostly of tetrahedral semiconductors, its bowing was 0.2 eV off on average."}, "notes": ["The distances are means over each shared site's 3 nearest atoms.", "O is spread evenly over 2 kinds of site, though real atoms may prefer one.", "The formation energy is relative to bcc Mo, orthorhombic S₈ and O₂ molecules.", "Coordinates of k are in the reciprocal axes of the conventional cell."], "values": {"band_gap_eV": 1.45, "band_gap_with_spin_orbit_eV": 1.45, "gap_type": "indirect", "valence_top_at": "zone-boundary point k = (0, 0, 1.5)", "conduction_bottom_at": "near k = (0.33, 0.33, 0)", "least_direct_gap_at_the_points_calculated_eV": 2.32, "bowing_at_this_x_eV": -0.5, "end_members_gaps_in_this_structure_eV": {"MoS2": 1.42, "MoO2": 1.14}, "mixing_energy_meV_per_atom": 46.1, "interaction_parameter_eV_per_shared_site": 0.362, "formation_energy_eV_per_atom": -1.222, "density_g_per_cm3": 4.97, "volume_Å3_per_atom": 16.91, "volume_above_vegards_law_percent": 5.3, "mean_nearest_neighbour_distances_Å": {"Mo–S": 2.4, "Mo–O": 2.05}}, "structure": {"cell": {"a": 3.065, "c": 18.709}, "sites": [["Mo", "3a", 0, 0, 0], [{"S": 0.744, "O": 0.256}, "3a", 0, 0, 0.2546], [{"S": 0.744, "O": 0.256}, "3a", 0, 0, 0.4121]], "relaxed_in": "r²SCAN+rVV10", "starting_structure": "one between the relaxed MoS2 and MoO2, both begun in the structure of MoS2, which is a measured one from the Crystallography Open Database"}, "ground_state": {"method": "r²SCAN+rVV10", "program": "dft", "energy_above_hull_meV_per_atom": 68}, "notes_on_the_results": {"notes": ["Among measured and predicted phases the hull is of MoS2 (P6_3/mmc) and MoO2 (P2_1/c), and lies 22 meV per atom below the end members in this structure, from which the mixing energy is taken.", "The structure is the supercell's average, in MoS2's symmetry, and the atoms lie up to 0.49 Å from its sites. A learned potential took the relaxation's first steps, and DFT finished it."]}, "run_times": {"this_property": ["r²SCAN+rVV10 single point, 2 runs (3 atoms): 3 s (196 k-points, spin-polarised) and 9 s (312 k-points) on 4 vCPUs (AMD EPYC).", "r²SCAN+rVV10 relaxation, 2 runs (3 atoms): 4 s (196 k-points, 8 steps) and 4 s (722 k-points, 3 steps) on 4 vCPUs (AMD EPYC).", "r²SCAN+rVV10 single point with band energies, 3 runs (3 atoms): from 3 s (196 k-points, bands at 38 k-points) to 5 s (39 k-points, bands at 3 k-points) on 4 vCPUs (AMD EPYC), summing to 12 s.", "The learned potential PET-MAD, first guess at the structure, which DFT may not use (3 atoms): 14 s on 4 vCPUs (AMD EPYC).", "r²SCAN+rVV10 single point, 8 runs: from 4 s (3 atoms, 432 k-points, light settings) to 12 s (3 atoms, 312 k-points) on 4 vCPUs (Intel Xeon), summing to 61 s.", "r²SCAN+rVV10 relaxation, 5 runs (3 atoms): from 7 s (500 k-points, 3 steps) to 13 s (1,323 k-points, 2 steps) on 4 vCPUs (Intel Xeon), summing to 47 s.", "r²SCAN+rVV10 relaxation (117 atoms, 2×2×2 k-mesh, 6 steps): 3.9 min on 16 vCPUs (Intel Xeon).", "r²SCAN+rVV10 single point with band energies, 4 runs (3 atoms): from 5 s (784 k-points, bands at 25 k-points) to 13 s (784 k-points, bands at 398 k-points) on 4 vCPUs (Intel Xeon), summing to 30 s.", "r²SCAN+rVV10 single point with band energies (117 atoms, 1 k-point, bands at 4 k-points): 41 s on 16 vCPUs (Intel Xeon).", "The learned potential PET-MAD, relaxations of the shaken end members, with the choice of their supercell (117 atoms): 57 s on 4 vCPUs (AMD EPYC).", "HSE06 single point with band energies, 2 runs (3 atoms, bands at 3 k-points): 8 s (432 k-points) and 8 s (39 k-points) on 16 vCPUs (AMD EPYC).", "HSE06 single point with band energies, 2 runs (3 atoms, bands at 3 k-points): 7 s (39 k-points) and 23 s (500 k-points) on 16 vCPUs (Intel Xeon).", "icet and the learned potential PET-MAD, search for a special quasirandom structure, and its relaxation to start DFT from (117 atoms): 4.4 min on 4 vCPUs (AMD EPYC).", "r²SCAN+rVV10+SOC single point with band energies (3 atoms, 39 k-points, bands at 3 k-points): 5 s on 4 vCPUs (AMD EPYC).", "r²SCAN+rVV10+SOC single point with band energies (3 atoms, 39 k-points, bands at 3 k-points): 11 s on 4 vCPUs (Intel Xeon).", "HSE06 single point with unfolded bands (117 atoms, 1 k-point, bands at 2 k-points): 76 min on 16 vCPUs (Intel Xeon).", "Together these used 22 vCPU-hours.", "Its runs, timed or not, include those on its pure end members."]}}